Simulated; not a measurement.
{"series": "Guests making the same hops into vacancies of amorphous TaN, in which only the guest changes", "guest": "Sn", "host": "amorphous TaN", "what": "One Sn atom on a site of Ta, hopping into a vacancy of that site's element beside it. A real glass needn't diffuse by vacancies, which can close up, above all when it's warm.", "method": "Plane-wave PAW DFT in our DFT code, in neutral cells at the host's own lattice, with a Gaussian smearing of 0.1 eV and no vibrational terms. r²SCAN relaxed the atoms to about 0.025 eV/Å, and ran climbing-image elastic bands to 0.06, at the one k-point (¼, ¼, ¼) and without the program's default test that a top has only one unstable direction. Its energies are single points with a search for lower electronic states, on a shifted 2×2×2 mesh, with a smooth cutoff centred on 510 eV, and are extrapolated to no smearing. PBEsol and RPBE have the same structures, scaled to the host's volume in that functional, with no relaxation or search of their own, so a very low barrier can come out negative. They start from r²SCAN's state, or for a foreign guest from V to Ni afresh, with a moment on it.", "search": "The learned potential PET-MAD-S 1.6 tried 24 random vacancies, each with up to three of its nearest like atoms. 23 stayed open at both ends of a hop with a barrier, and each took its easiest such hop. r²SCAN ran 12 of them for the host's own atom, and these are among those that it confirmed. So they aren't a fair sample of all its sites, and probably favour that atom over a guest. A guest starts from that atom's band. The potential also relaxed three bowed paths for it, and r²SCAN ran the lowest that went another way, if that was about as low. Other neighbours' hops, and the vacancy's way back round the guest, weren't tried.", "definitions": "The substitution energy is that of exchanging a host atom for the guest, with both elements as reservoirs. It and the binding count from any lower state to which the host relaxed once its atom was put back (host_settled_by_eV). A vacancy's formation energy is against its own element too. The binding is positive where the guest makes the vacancy cheaper to form. The barrier is the path's top over its start. The activation over the host's own atom is the guest's barrier, less that atom's on the same hop and less the binding. An element's reference is its crystal, relaxed in each functional: white (β) Sn; body-centred cubic Ta. A rate is (kT/h) exp(−barrier/kT), with that prefactor assumed, for a guest that is already at the start. It ignores the hop back, and so is no rate of diffusion. Neighbours lie within 0.45 Å of the sum of the two covalent radii. Charges and volumes are Bader's, and are null where the program warned of unstable basins at or beside the guest, and for Be, whose charges proved erratic. Moments are Hirshfeld's, and in a host that is otherwise no magnet a small one on the cell alone may be an artefact. atoms_near lists those within 3.6 Å of the guest, by their x, y and z from it in Å. band is at the one k-point, and gives each image's distance of the guest from its start in Å, and its energy in eV. Of the other bands, an unfinished one was usually stopped as too high, so its top is no saddle, and one to no well ends under 0.05 eV below its top. band's_warnings are the program's own codes. estimated_change_at_a_relaxed_volume_eV comes from the pressures and the bulk modulus, and isn't included in any value.", "lab_check": "This sort of host hasn't been checked. In metallic glasses, changes between guests in the main method's mean activation over the host's own atom missed those in measured activation energies of diffusion by 105% of their size.", "known_errors": "Sites differ, and one guest's barriers in one host scatter by a median 60% of their mean. A missed path leaves a barrier too high. Twice as many bowed paths from another seed moved 48 barriers by a mean of 0.000 eV (0.0% of their mean size). Going from the one k-point to the mesh moved 1309 barriers of voids and vacancies by a mean of 0.05 eV (5% of their mean size), and a 3×3×3 mesh then moved 16 voids' barriers by a mean of 0.02 eV (1% of their mean size). VASP's r²SCAN, on the same structures, differed from 23 barriers by a mean of 0.005 eV (0.5% of their mean size). The test of a top's order left 13 voids' barriers unchanged, 12 of them in metallic glasses. Three more, in trial cells of nitrides, gave no comparison, as the repeat found a lower start. No larger cell was tried.", "the_host": {"cells": "3 periodic cells with no surface, chosen from four or five for a low energy and no strong Bragg peak, though so small a cell can be partly ordered or demixed. Learned potentials quenched them from the melt (NEP89, under 1 GPa, at about 600 K/ps; PET-MAD-S 1.6 at about 300 K/ps), with springs to keep hot anions from pairing. The learned PET-MAD-S 1.6 annealed each briefly and kept whichever of 430 or more local disturbances, swaps of unlike atoms among them, lowered it, and r²SCAN relaxed it to about zero stress. Such a glass can still settle further, and a deposited film can be more porous, less pure or crystalline.", "atoms_in_a_cell": {"N": 56, "Ta": 56}, "in_r²SCAN_without_spin": {"density_g_cm3": 13.41, "one_cell's_rough_bulk_modulus_GPa": 250, "states_at_the_Fermi_level_per_eV_and_atom": 0.26, "mean_Bader_charges_e": {"N": -1.7, "Ta": 1.7}}}, "over_the_hops": {"on_Ta_sites": {"substitution_energy_eV": {"count": 4, "mean": {"r²SCAN": 3.61, "PBEsol": 3.53, "RPBE": 3.34}, "r²SCAN's_range": [2.12, 4.52], "r²SCAN's_standard_error": 0.52, "methods'_agreement_beyond_0.05_eV": {"on_each_member's_sign": {"agree": 4, "disagree": 0}, "on_each_pair's_order": {"agree": 6, "disagree": 0}}}, "activation_over_the_host's_own_atom_eV": null}}, "hops": [{"hop": 1, "cell": 1, "between_sites_of": "Ta", "no_barrier": "From both sites the guest relaxed to within 1 Å of one place, so it makes no hop between them.", "no_binding": "The guest's places with and without the vacancy are 2.9 Å apart, so the difference between two sites would count as binding.", "doubts": ["At the start, the guest lies over 1 Å from its place in the hop of the host's own atom."], "substitution_energy_eV": {"r²SCAN": 4.01, "PBEsol": 4.1, "RPBE": 3.74}, "barrier_of_the_host's_own_atom_eV": {"r²SCAN": 1.26, "PBEsol": 1.33, "RPBE": 1.25}, "vacancy's_formation_energy_with_no_guest_eV": {"r²SCAN": 1.42, "PBEsol": 1.67, "RPBE": 1.04}, "in_r²SCAN": {"with_no_vacancy": {"distance_from_the_site_Å": 0.2, "neighbours": {"N": {"count": 4, "shortest_Å": 2.2, "mean_Å": 2.33}, "Ta": {"count": 8, "shortest_Å": 2.83, "mean_Å": 3.08}}, "charge_e": 0.82, "volume_Å³": 15.9, "moment_μB": 0.0}, "at_the_start": {"neighbours": {"Ta": {"count": 6, "shortest_Å": 2.86, "mean_Å": 3.07}}, "charge_e": -0.17, "volume_Å³": 26.2, "moment_μB": 0.0, "atoms_near": "N -0.40 2.31 1.26; N 2.74 -0.21 -0.53; Ta 2.01 1.83 -0.89; N -0.77 -2.75 0.57; N -1.32 -0.82 -2.53; Ta -1.87 2.31 -0.21; Ta 1.30 1.28 2.37; Ta -1.97 -2.09 -0.92; Ta -0.19 0.95 -2.99; N -0.26 0.11 3.19; N 1.57 -2.50 -1.42; Ta 0.47 -1.83 -2.89"}}}, {"hop": 2, "cell": 2, "between_sites_of": "Ta", "no_barrier": "The guest hardly rests at its start, as its path rises by under 0.05 eV, on the band or in the single points.", "no_binding": "The pair falls from its start with hardly any barrier, so that is no resting place.", "substitution_energy_eV": {"r²SCAN": 4.52, "PBEsol": 4.57, "RPBE": 4.41}, "barrier_of_the_host's_own_atom_eV": {"r²SCAN": 1.63, "RPBE": 1.68}, "vacancy's_formation_energy_with_no_guest_eV": {"r²SCAN": 2.39, "PBEsol": 2.97, "RPBE": 1.88}, "in_r²SCAN": {"with_no_vacancy": {"distance_from_the_site_Å": 0.3, "neighbours": {"N": {"count": 5, "shortest_Å": 2.08, "mean_Å": 2.29}, "Ta": {"count": 8, "shortest_Å": 2.92, "mean_Å": 3.15}}, "charge_e": 1.36, "volume_Å³": 13.9, "moment_μB": 0.0}, "at_the_start": {"neighbours": {"N": {"count": 4, "shortest_Å": 2.02, "mean_Å": 2.13}, "Ta": {"count": 6, "shortest_Å": 3.19, "mean_Å": 3.36}}, "charge_e": 1.91, "volume_Å³": 14.6, "moment_μB": 0.0, "atoms_near": "N -1.72 1.04 0.19; N 1.77 -0.14 -0.98; N -1.04 -1.88 0.53; N 1.49 0.73 1.54; N 0.46 2.13 -2.05; N 1.97 -1.90 1.27; N -0.73 0.37 2.92; Ta -0.60 -2.80 -1.41; Ta 3.17 -0.24 0.65; Ta -1.25 3.07 0.32; Ta 0.40 2.15 2.63; N 0.45 -1.87 -2.85; Ta 1.45 -0.84 3.04; Ta 0.46 -3.18 1.40; N 0.75 3.33 0.83; Ta -1.71 -1.51 2.73"}}}, {"hop": 3, "cell": 2, "between_sites_of": "Ta", "no_binding": "Beside the vacancy the guest led to an arrangement that is lower for the host's own atom too, and that gain would count as binding.", "doubts": ["At the start, the guest lies over 1 Å from its place in the hop of the host's own atom."], "substitution_energy_eV": {"r²SCAN": 3.79, "PBEsol": 3.5, "RPBE": 3.35}, "barrier_of_the_host's_own_atom_eV": {"r²SCAN": 1.21, "PBEsol": 1.28, "RPBE": 1.1}, "vacancy's_formation_energy_with_no_guest_eV": {"r²SCAN": 2.35, "PBEsol": 2.76, "RPBE": 1.87}, "in_r²SCAN": {"with_no_vacancy": {"distance_from_the_site_Å": 0.4, "neighbours": {"N": {"count": 3, "shortest_Å": 2.25, "mean_Å": 2.4}, "Ta": {"count": 9, "shortest_Å": 2.88, "mean_Å": 3.14}}, "charge_e": 0.7, "volume_Å³": 18.0, "moment_μB": 0.0}, "at_the_start": {"neighbours": {"N": {"count": 3, "shortest_Å": 2.09, "mean_Å": 2.17}, "Ta": {"count": 6, "shortest_Å": 3.02, "mean_Å": 3.19}}, "charge_e": 1.19, "volume_Å³": 17.4, "moment_μB": 0.0, "atoms_near": "N 0.32 1.74 -1.11; N 0.17 -1.87 -1.06; N -2.13 0.79 0.10; N 2.72 -0.77 -0.37; Ta 2.52 0.09 1.66; Ta -1.19 -2.78 0.34; N 0.30 -2.56 1.68; Ta 1.79 -2.53 0.16; N -1.39 -0.19 2.91; Ta -1.27 2.87 -0.79; N -1.08 -0.38 -3.08; Ta 1.94 2.67 0.07; N 1.36 -0.77 3.01; N 1.69 1.92 2.25; Ta -2.28 1.57 2.04"}, "at_the_top": {"neighbours": {"N": {"count": 4, "shortest_Å": 2.12, "mean_Å": 2.21}, "Ta": {"count": 6, "shortest_Å": 2.85, "mean_Å": 3.2}}, "charge_e": 1.37, "volume_Å³": 17.5, "moment_μB": 0.0, "atoms_near": "N 0.81 1.96 -0.01; N 0.91 -1.92 -0.54; N -0.54 -0.20 -2.15; N -1.83 1.13 0.80; Ta -0.65 -2.58 1.02; N 3.01 -0.45 0.53; Ta -0.89 2.98 -0.17; Ta -0.30 -2.29 -2.16; Ta -3.10 -0.42 1.09; Ta 2.25 -2.35 0.85; Ta -1.38 1.60 -2.63; N 0.81 -2.44 2.39"}, "moving_most_across_the_top": "N, 4.9 Å from the guest", "at_the_end": {"neighbours": {"N": {"count": 3, "shortest_Å": 2.05, "mean_Å": 2.1}, "Ta": {"count": 6, "shortest_Å": 2.73, "mean_Å": 3.14}}, "charge_e": 1.34, "volume_Å³": 15.6, "moment_μB": 0.0}, "jump_Å": 1.9, "neighbours_left_behind": 6, "other_atoms_that_moved_over_1_Å": [], "band": [[0.0, 0.0], [0.8, 0.08], [0.9, 0.3], [0.5, 0.19], [0.1, -0.22], [0.7, 0.12], [1.2, 0.08], [1.6, -0.09], [1.8, -0.08], [1.9, -0.14]], "band's_warnings": ["neb_end_point"], "moved_with_spin": false, "rise_in_the_cell's_pressure_from_start_to_top_GPa": 0.57, "estimated_change_at_a_relaxed_volume_eV": {"barrier": -0.05}}, "notes_on_the_results": {"doubts": ["At the end, a host atom lies over 1 Å from its place in the hop of the host's own atom."]}}, {"hop": 4, "cell": 3, "between_sites_of": "Ta", "no_binding": "The guest's places with and without the vacancy are 1.3 Å apart, so the difference between two sites might count as binding.", "doubts": ["At the start, the guest lies over 1 Å from its place in the hop of the host's own atom."], "substitution_energy_eV": {"r²SCAN": 2.12, "PBEsol": 1.93, "RPBE": 1.85}, "barrier_of_the_host's_own_atom_eV": {"r²SCAN": 2.21, "PBEsol": 2.28, "RPBE": 2.02}, "vacancy's_formation_energy_with_no_guest_eV": {"PBEsol": 2.16, "RPBE": 1.32}, "host_settled_by_eV": {"r²SCAN": 0.25}, "in_r²SCAN": {"with_no_vacancy": {"distance_from_the_site_Å": 0.3, "neighbours": {"N": {"count": 1, "shortest_Å": 2.19, "mean_Å": 2.19}, "Ta": {"count": 10, "shortest_Å": 2.79, "mean_Å": 3.08}}, "charge_e": 0.16, "volume_Å³": 18.4, "moment_μB": 0.0}, "at_the_start": {"neighbours": {"Ta": {"count": 8, "shortest_Å": 2.87, "mean_Å": 3.04}}, "charge_e": -0.66, "volume_Å³": 26.4, "moment_μB": 0.0, "atoms_near": "Ta 1.56 -2.21 -0.96; Ta -1.23 -1.49 -2.14; Ta 2.92 0.30 -0.32; Ta -2.77 -0.90 0.49; Ta -1.66 1.42 -2.09; Ta -0.38 0.55 2.99; Ta 1.27 1.13 -2.55; N 2.22 2.31 0.29; N 1.38 -2.74 0.99; N -0.14 2.75 -1.75; N -2.86 -0.23 -1.61; N -2.18 -0.31 2.46; N 2.83 -0.12 1.74; N -0.26 -3.22 -1.07; N 0.11 2.43 2.44; N 2.59 -0.72 -2.23; Ta 2.11 1.75 2.21; N -2.04 2.95 0.21"}, "at_the_top": {"neighbours": {"N": {"count": 2, "shortest_Å": 2.42, "mean_Å": 2.47}, "Ta": {"count": 6, "shortest_Å": 3.02, "mean_Å": 3.17}}, "charge_e": 0.86, "volume_Å³": 20.4, "moment_μB": 0.0, "atoms_near": "N -1.47 1.93 0.08; N 0.44 1.39 2.05; N -1.58 -1.07 1.75; N -1.93 -0.86 -1.83; N 2.48 1.27 -0.21; N 0.15 2.05 -2.04; Ta 0.05 -0.49 2.98; Ta -2.53 -1.72 -0.07; N 1.71 -1.47 -2.10; Ta -1.05 0.66 -2.82; Ta 2.44 0.80 1.83; Ta 3.09 -0.72 -0.66; Ta -0.48 3.14 1.36; N 3.11 -1.09 1.38"}, "moving_most_across_the_top": "N, 2.8 Å from the guest", "at_the_end": {"neighbours": {"N": {"count": 3, "shortest_Å": 2.2, "mean_Å": 2.28}, "Ta": {"count": 7, "shortest_Å": 2.93, "mean_Å": 3.21}}, "charge_e": 1.21, "volume_Å³": 17.7, "moment_μB": 0.0}, "jump_Å": 1.34, "neighbours_left_behind": 3, "other_atoms_that_moved_over_1_Å": ["N 1.5", "N 1.5", "N 1.4"], "band": [[0.0, 0.0], [0.0, 0.28], [0.0, 0.69], [0.1, 1.58], [0.2, 1.94], [0.2, 2.14], [0.5, 2.4], [1.1, 2.8], [1.2, 2.64], [1.3, 2.53], [1.3, 2.4]], "moved_with_spin": false, "rise_in_the_cell's_pressure_from_start_to_top_GPa": 0.99, "estimated_change_at_a_relaxed_volume_eV": {"barrier": 0.0}}}], "run_times": ["r²SCAN relaxations and elastic bands in our DFT code, for a hop into a vacancy, 4 runs (111 atoms): 43 to 79 s each on one H200.", "searches for lower electronic states, and single points in r²SCAN, PBEsol and RPBE, in our DFT code, 9 runs (111 to 112 atoms): 43 to 142 s each on one H200.", "a search for paths on the learned potential PET-MAD-S 1.6, 4 runs (111 atoms): 822 to 1,006 s each on 4 vCPUs (AMD EPYC).", "r²SCAN relaxations and elastic bands in our DFT code, for a hop into a vacancy, 4 runs (111 atoms): 679 to 2,385 s each on 16 vCPUs (AMD EPYC).", "r²SCAN relaxations in our DFT code, of a guest on the host's site, 4 runs (112 atoms): 238 to 655 s each on 8 vCPUs (AMD EPYC).", "searches for lower electronic states, and single points in r²SCAN, PBEsol and RPBE, in our DFT code, 5 runs (112 atoms): 1,768 to 2,519 s each on 16 vCPUs (AMD EPYC).", "r²SCAN relaxation of an element's crystal in our DFT code, 2 runs (1 to 2 atoms): 11 to 33 s each on 8 vCPUs (AMD EPYC).", "PBEsol relaxation of an element's crystal in our DFT code, 2 runs (1 to 2 atoms): 8 to 26 s each on 8 vCPUs (AMD EPYC).", "RPBE relaxation of an element's crystal in our DFT code, 2 runs (1 to 2 atoms): 9 to 28 s each on 8 vCPUs (AMD EPYC).", "searches for lower electronic states, and single points in r²SCAN, PBEsol and RPBE, in our DFT code, 2 runs (112 atoms): 44 s each on one H100."]}